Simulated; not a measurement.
{"formula": "Ba2Mg4Zn3In", "space_group": "P-4m2", "property": "magnetic moments under pressure", "method": {"name": "r²SCAN, from cells of slightly less and more volume with the shape and atoms relaxed, at 0 K", "program": "dft", "known_error": "In our tests of r²SCAN on three strongly magnetic metals, the net moment's fall with pressure was within 12% of the measured one in two of them, but three times too small in YFe₂, and in 29 crystals whose d ln m/d ln V was 1 or more, another meta-GGA found no magnetic order in half, and typically differed by a factor of two in the rest."}, "notes": ["The remaining notes are on the crystal's structure and ground state.", "r²SCAN can give a metal moments that are too large, or that the real one lacks, and can choose the wrong order."], "caution": "Some of these results are doubtful; see the notes after them.", "structure": {"cell": {"a": 4.968, "c": 11.033}, "sites": [["Ba", "2g", 0, 0.5, 0.2555], ["Mg", "1a", 0, 0, 0], ["Mg", "1b", 0.5, 0.5, 0], ["Mg", "2g", 0, 0.5, 0.6359], ["Zn", "1c", 0.5, 0.5, 0.5], ["Zn", "2g", 0, 0.5, 0.8855], ["In", "1d", 0, 0, 0.5]], "relaxed_in": "r²SCAN", "starting_structure": "a calculated one from the Alexandria database"}, "values": {"log_moment_slope_with_log_volume": -0.39, "hydrostatic_bulk_modulus_GPa": 33.4}, "ground_state": {"method": "r²SCAN", "program": "dft", "energy_above_hull_meV_per_atom": 92, "magnetic_order": "ferromagnetic", "kind_of_order_is_decided_in_this_method": false}, "notes_on_the_results": {"notes": ["With 2% less and more volume (steps of 0.02 in ln V), and the shape and atoms relaxed, in the same magnetic order, the pressure changes by +0.70 and −0.64 GPa, which is a bulk modulus of 33.4 GPa. Each 1% of volume changes a by 0.30% and c by 0.39%.", "The integral of the spin density's size, which is 0.11 μB per atom, changes by +0.71% when squeezed and by −0.86% when stretched, so d ln m/d ln V is −0.39. The net moment changes by +0.018 and −0.019 μB per formula unit.", "Its elastic constants didn't settle whether the structure is mechanically stable, and these results are for it with its symmetry kept.", "The remaining notes are on the crystal's structure and ground state.", "The crystal's relaxation moved far from the starting structure.", "The magnetic order is undecided, since no order with opposed spins was tried."]}, "run_times": {"this_property": ["r²SCAN relaxation in a fixed cell, 5 runs (10 atoms, 294 k-points, spin-polarised): from 17 s (1 step) to 81 s (4 steps) on 16 vCPUs, summing to 4.4 min."]}}